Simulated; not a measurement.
{"formula": "Li2Mg3PuO6", "space_group": "C2/m", "property": "magnetic ground state among collinear orders", "method": {"name": "r²SCAN", "program": "dft", "known_error": "On compounds of Ce, Yb and the actinides in our tests, it told rightly whether a magnet has a net moment or is an antiferromagnet in 29 of 41, and gave moments to 30 of 43 that have no magnetic order."}, "notes": ["The moments are spins alone, and a site's is that within a sphere whose radius is about 0.4 of its atom's shortest bond.", "The values with spin–orbit coupling rest on a further run, with no atom moved and the spins started along c. All the others leave it out. A small change in an actinide's spin doesn't show that the coupling matters little.", "A partly filled 5f shell has several states in r²SCAN, and a calculation can end in one that is up to 0.1 eV per atom above the lowest, with another gap and another ranking of the magnetic orders.", "The moments on plutonium are the spins alone, without the orbital moment, which opposes the spin and is usually as large or larger. The real moments on plutonium, and their order, may be quite different, or they may vanish.", "r²SCAN puts the filled 5f levels of plutonium too high and the empty ones too low, so the real gap may be much wider than r²SCAN's, as it was by 1.5 to 2 eV in our tests of three dioxides."], "caution": "Some of these results are doubtful; see the notes after them.", "structure": {"cell": {"a": 5.274, "b": 9.161, "c": 5.378, "beta": 108.41}, "sites": [["Li", "4g", 0, 0.1654, 0], ["Mg", "2c", 0, 0, 0.5], ["Mg", "4h", 0, 0.3249, 0.5], ["Pu", "2b", 0, 0.5, 0], ["O", "4i", 0.2592, 0, 0.2679], ["O", "8j", 0.2433, 0.1653, 0.7314]], "relaxed_in": "r²SCAN", "starting_structure": "a calculated one from the Alexandria database"}, "values": {"magnetic_order": "ferromagnetic", "kind_of_order_is_decided_in_this_method": false, "net_moment_μB_per_formula_unit": 4.0, "magnetisation_T": 0.38, "site_moments_μB": {"Pu": 3.53}, "with_spin_orbit": {"sizes_of_spin_moments_μB": {"Pu": 3.36}, "net_spin_moment_μB_per_formula_unit": 3.85}, "without_it_on_the_same_k_points": {"sizes_of_spin_moments_μB": {"Pu": 3.53}, "net_spin_moment_μB_per_formula_unit": 4.0}, "list_of_orders": [{"order": "spins opposed in 2/3 of the Pu–Pu pairs at 5.28 Å, all at 5.38 Å and none at 6.23 Å", "energy_meV_per_magnetic_atom": -0.2}, {"order": "parallel spins", "energy_meV_per_magnetic_atom": 0}, {"order": "spins opposed in 2/3 of the Pu–Pu pairs at 5.28 Å, all at 5.38 Å and all at 6.23 Å", "energy_meV_per_magnetic_atom": 0.3}, {"order": "spins opposed in none of the Pu–Pu pairs at 5.28 Å, all at 5.38 Å and all at 6.23 Å", "energy_meV_per_magnetic_atom": 0.5}]}, "ground_state": {"method": "r²SCAN", "program": "dft", "energy_above_hull_meV_per_atom": 62}, "notes_on_the_results": {"notes": ["By their coarse meshes of k-points, the list's energies can be several meV off.", "The lowest orders that were compared lie within 1 meV per magnetic atom of each other, so in this method the crystal would order only below about 10 K, if at all, unless other pairs of spins couple more strongly.", "The magnetic order is undecided, since the lowest states are too close to rank with confidence. One of them has opposed spins and no net moment, and the values are for another.", "No state is clearly lower than this one, of those found from six collinear starts. The list's distances and energies, per Pu, are from rougher runs with fewer k-points, on the structure relaxed from parallel spins. With the full k-points, and relaxed only where that promised a gain, the best other state lies 0.3 meV per Pu lower. That is so slight that parallel spins are shown by convention. The gap depends on the order: in r²SCAN and on the same k-points, another state, with opposed spins and no net moment, has a gap that is 0.06 eV wider. In the rougher runs, an opposed order at +0.5 meV per Pu has a gap in r²SCAN that is 0.15 eV wider than parallel spins'. The list leaves out further states, from +0.7 up."]}}